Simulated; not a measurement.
{"formula": "CuAlS2", "space_group": "I-42d", "property": "the elastic constants, and the bulk, shear and Young's moduli, in HSE06", "method": {"name": "small strains in HSE06, starting from the crystal as relaxed in HSE06", "program": "dft", "run_in": "HSE06", "as_run": ["The DFT code strained the relaxed crystal in HSE06. Its stresses are corrected for a coarse k-mesh by runs of r²SCAN."], "in_general": "The crystal is relaxed in HSE06, with D3 dispersion if its ground state is in HSE06+D3 or has layers, chains or molecules, and strained slightly along each independent direction, in its magnetic order. Each cell's atoms are relaxed on a coarse k-mesh, and r²SCAN's change of stress on a fine one corrects for that, except in magnetic, correlated or nearly gapless insulators. The moduli are Hill's means at 0 K. The DFT code relaxes the crystal and each strained cell's atoms, and gives the stresses. Our own scripts combine them and fit the constants."}, "notes": ["The DFT code strained the relaxed crystal in HSE06. Its stresses are corrected for a coarse k-mesh by runs of r²SCAN."], "values": {"bulk_modulus_in_HSE06_in_GPa": 81, "shear_modulus_in_HSE06_in_GPa": 36, "Young's_modulus_in_HSE06_in_GPa": 95}, "structure": {"cell": {"a": 5.338, "c": 10.482}, "sites": [["Cu", "4a", 0, 0, 0], ["Al", "4b", 0, 0, 0.5], ["S", "8d", 0.2615, 0.25, 0.125]], "relaxed_in": "HSE06", "starting_structure": "a measured one from the Crystallography Open Database"}, "notes_on_the_results": {"notes": ["Elastic constants in GPa (atoms relaxed under strains of about 1%, x along a and y in the plane of a and b): C₁₁ = 109, C₁₂ = 63.1, C₁₃ = 67.4, C₃₃ = 115, C₄₄ = 50.1, C₆₆ = 49.3.", "A polycrystal, by Hill's mean: bulk modulus 80.9 GPa, shear modulus 36.2 GPa, Young's modulus 94.6 GPa, Poisson's ratio 0.31.", "Held at the hybrid's lattice and not its own, and with its atoms relaxed, r²SCAN gives a bulk modulus of 81.4 GPa and a shear modulus of 38.2 GPa."]}, "run_times": {"this_calculation": ["r²SCAN relaxation in a fixed cell for the elastic constants, 3 runs (8 atoms, 147 k-points): from 13 s (3 steps) to 28 s (5 steps) on 4 vCPUs (AMD EPYC), summing to 68 s.", "r²SCAN relaxation in a fixed cell for the elastic constants, 2 runs (8 atoms, 147 k-points): 10 s (5 steps) and 14 s (6 steps) on 16 vCPUs (AMD EPYC).", "HSE06 relaxation in a fixed cell for the elastic constants, 4 runs (8 atoms, 32 k-points): from 25 s (2 steps) to 79 s (3 steps) on 16 vCPUs, summing to 3.6 min.", "r²SCAN single point for the elastic constants, 8 runs (8 atoms): from 3 s (32 k-points) to 14 s (147 k-points) on 4 vCPUs, summing to 71 s.", "Together these used 74 vCPU-minutes."]}}